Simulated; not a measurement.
{"formula": "Sc4CN", "space_group": "C2/m", "property": "a calculation that gave no result", "of": {"calculation": "magnetocrystalline anisotropy", "settings": {"functional": "r2SCAN", "self-consistent": false}}, "method": {"name": "magnetocrystalline anisotropy, for the crystal as relaxed in r²SCAN", "program": "dft"}, "caution": "The crystal's structure or ground state is in some doubt; see the notes after the results.", "structure": {"cell": {"a": 12.334, "b": 3.279, "c": 5.668, "beta": 117.33}, "sites": [["Sc", "4i", 0.1112, 0, 0.4456], ["Sc", "4i", 0.3867, 0, 0.055], ["C", "2a", 0, 0, 0], ["N", "2d", 0, 0.5, 0.5]], "relaxed_in": "r²SCAN", "starting_structure": "a calculated one from the Alexandria database"}, "notes_on_the_results": {"notes": ["The anisotropy is not settled, since the spins' response to spin–orbit coupling could not be solved.", "The remaining notes are on the crystal's structure and ground state.", "Only some starts reach its moments, and DFT often gives such a metal moments that the real one lacks, so this one's may not be real."]}, "run_times": {"this_calculation": ["r²SCAN single point with force-theorem magnetic anisotropy, stopped by an error (12 atoms, 231 k-points, spin-polarised): 44 s on 16 vCPUs (AMD EPYC)."], "relaxation_and_ground_state": ["The learned potential PET-MAD, first guess at the structure, which DFT may not use (6 atoms): 11 s on 4 vCPUs (AMD EPYC).", "r²SCAN single point, 14 runs (6 atoms): from 7 s (384 k-points, light settings) to 25 s (384 k-points, spin-polarised, light settings) on 4 vCPUs (AMD EPYC), summing to 3.8 min.", "r²SCAN single point, 22 runs (spin-polarised): from 5 s (12 atoms, 216 k-points, light settings) to 25 s (12 atoms, 200 k-points, light settings) on 16 vCPUs, summing to 4.7 min.", "r²SCAN relaxation, 4 runs: from 4 s (6 atoms, 432 k-points, 3 steps) to 19 s (6 atoms, 384 k-points, 10 steps) on 16 vCPUs (AMD EPYC), summing to 54 s.", "r²SCAN single point with band energies (12 atoms, 462 k-points, bands at 299 k-points, spin-polarised): 30 s on 16 vCPUs (AMD EPYC).", "Together these used 1.9 vCPU-hours."]}}